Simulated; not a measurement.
{"formula": "Y2Ge", "space_group": "Cmcm", "property": "relaxed structure and formation energy", "method": {"name": "r²SCAN", "program": "dft", "known_error": "On alloys and other crystals with few anions or none in our tests, it missed measured formation enthalpies by 0.05 eV per atom and volumes by 1.5% on average. Its competing phases and elements may have used any of our builds. Put on one zero, their energies agreed within 0.13 meV per atom in nine of ten, but about one magnetic run in fifty ended in another state."}, "notes": ["DFT took every step of the relaxation. No distortion of lower symmetry was looked for, except any that an order of spins or orbitals brings, so the crystal may be unstable against one.", "The hull is built from a list of measured and predicted phases of these elements, in the same method. Most of those were relaxed by a learned potential and then loosely by DFT, which in a few left the potential's cell as it was.", "In our tests the cohesive energies of 22 transition metals missed by 0.4 eV per atom on average, and a compound carries its elements' errors in proportion.", "The states at the Fermi level are averaged over about 0.1 eV.", "A label such as Y1 counts that element's sites, in the structure's order.", "The formation energy is relative to hcp Y (ferromagnetic in r²SCAN, unlike the real metal; the moments lower that metal by about 40 meV per Y atom) and diamond Ge.", "Our list of phases has no other structure of this formula, so none was compared."], "structure": {"cell": {"a": 4.193, "b": 11.775, "c": 6.462}, "sites": [["Y", "4a", 0, 0, 0], ["Y", "4c", 0, 0.2901, 0.25], ["Ge", "4c", 0, 0.6147, 0.25]], "relaxed_in": "r²SCAN", "before_relaxation": {"source": "a calculated one from the Open Quantum Materials Database", "space_group": "Pnma", "cell": {"a": 6.767, "b": 4.563, "c": 9.777}, "sites": [["Y", "4c", 0.0583, 0.25, 0.2001], ["Y", "4c", 0.1597, 0.25, 0.5501], ["Ge", "4c", 0.2114, 0.25, 0.8685]]}}, "values": {"formation_energy_eV_per_atom": -0.748, "energy_above_hull_meV_per_atom": 77, "cohesive_energy_eV_per_atom": 4.79, "band_gap_eV": 0.0, "states_at_fermi_level_per_eV_per_atom": 0.27, "unenhanced_sommerfeld_coefficient_mJ_per_K2_per_mol_of_atoms": 0.63, "density_g_per_cm3": 5.21, "volume_Å3_per_atom": 26.58, "magnetic_order": "none", "dimensions_of_bonding": 3, "is_polar": false, "nearest_neighbours_Å": {"Y–Ge": 2.94}, "neighbours": {"Y1": "4 Ge at 2.97 Å and 6 Y (2 at 3.23 and 4 at 3.62 Å)", "Y2": "4 Ge (2 at 2.94 and 2 at 3.42 Å, the nearest two 91° apart) and 4 Y at 3.62 Å [1 more Ge at 3.82 Å]", "Ge": "8 Y (2 at 2.94, 4 at 2.97 and 2 at 3.42 Å) [1 more Y at 3.82 Å]"}, "lowest_mixture_of_other_formulas": [{"formula": "Y5Ge3", "space_group": "P6_3/mcm", "share_of_atoms": 0.889, "formation_energy_eV_per_atom": -0.927, "structure_is_from": "the Materials Project"}, {"formula": "Y", "share_of_atoms": 0.111}], "energy_above_that_mixture_meV_per_atom": 77, "lower_form_from_a_second_start": {"space_group": "Pnma", "cell": {"a": 7.805, "b": 4.387, "c": 9.104}, "sites": [["Y", "4c", 0.0319, 0.25, 0.165], ["Y", "4c", 0.1406, 0.25, 0.562], ["Ge", "4c", 0.2498, 0.25, 0.868]]}}, "notes_on_the_results": {"notes": ["The crystal's relaxation began in space group Pnma with 12 atoms in the primitive cell, and ended within 0.03 Å of the higher symmetry of space group Cmcm.", "Started from a learned potential's guess instead, DFT relaxes the crystal into another form, with space group Pnma and 25.98 Å³ per atom, which is 16 meV per atom lower, and which the energy above the hull doesn't count. That form is ferromagnetic, with moments of up to 0.41 μB within atomic spheres.", "Neighbours in that form: Y1 has 5 Ge (2 at 3.12, 1 at 3.19 and 2 at 3.34 Å) and 8 Y at 3.50 to 3.75 Å. Y2 has 4 Ge (1 at 2.91, 2 at 2.94 and 1 at 3.12 Å) and 8 Y at 3.30 to 3.71 Å. Ge has 9 Y at 2.91 to 3.34 Å.", "The other values and the later notes are of the crystal, and not of that form.", "No lower state came from starting with parallel spins.", "It has no gap, as the valence and conduction bands overlap, by at least 0.60 eV."]}, "run_times": {"relaxation_and_ground_state": ["The learned potential PET-MAD, first guess at the structure, which DFT may not use (12 atoms): 12 s on 4 vCPUs (AMD EPYC).", "r²SCAN single point, 9 runs: from 7 s (6 atoms, 300 k-points, light settings) to 20 s (12 atoms, 36 k-points, spin-polarised) on 4 vCPUs (AMD EPYC), summing to 2.0 min.", "r²SCAN single point, 23 runs (spin-polarised): from 10 s (12 atoms, 144 k-points, light settings) to 75 s (24 atoms, 144 k-points) on 16 vCPUs (AMD EPYC), summing to 12 min.", "r²SCAN relaxation, 7 runs: from 6 s (12 atoms, 60 k-points, 2 steps) to 76 s (12 atoms, 120 k-points, spin-polarised, 18 steps) on 16 vCPUs (AMD EPYC), summing to 3.3 min.", "r²SCAN relaxation, 2 runs: 10 s (6 atoms, 240 k-points, 2 steps) and 27 s (12 atoms, 48 k-points, 11 steps) on 4 vCPUs (AMD EPYC).", "r²SCAN single point (12 atoms, 160 k-points, spin-polarised, light settings): 35 s on 16 vCPUs (AMD EPYC).", "r²SCAN single point with band energies, 2 runs (6 atoms, 300 k-points): 8 s (bands at 244 k-points) and 12 s (bands at 744 k-points) on 16 vCPUs (AMD EPYC).", "r²SCAN single point with band energies, 2 runs (6 atoms, 300 k-points, bands at 25 k-points): 10 s each on 4 vCPUs.", "Together these used 4.4 vCPU-hours."]}}